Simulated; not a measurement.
{"formula": "CaBe2As2", "space_group": "P-3m1", "property": "effective masses", "method": {"name": "r²SCAN without spin–orbit coupling or phonons, as the bare bands' conductivity masses, averaged over each edge's carriers at 300 K", "program": "The DFT code and BoltzTraP2 26.3.1", "known_error": "In our tests against HSE06 with spin–orbit coupling, r²SCAN's mean masses were 8% off for the electrons of 12 semiconductors and 13% off for the holes of nine, which were mostly too light."}, "notes": ["A carrier's mass is the harmonic mean over directions.", "The distance to the next band is the least at one k-point, among the states within 0.1 eV of the edge.", "Spin–orbit coupling splits a degenerate valence top, and can make the holes' density-of-states mass lighter."], "structure": {"cell": {"a": 3.873, "c": 6.788}, "sites": [["Ca", "1a", 0, 0, 0], ["Be", "2d", "1/3", "2/3", 0.3766], ["As", "2d", "1/3", "2/3", 0.7193]], "relaxed_in": "r²SCAN", "starting_structure": "a calculated one from the Materials Project"}, "values": {"electron_mass_mₑ": 0.42, "electron_masses_by_direction_mₑ": {"in the ab plane": 0.29, "along c": 6.1}, "electron_density_of_states_mass_mₑ": 2.5, "effective_density_of_conduction_states_at_300_K_per_cm3": 9.8e+19, "conduction_bottom_at": "M", "distance_to_the_next_conduction_band_eV": 0.88, "hole_mass_mₑ": 0.31, "hole_masses_by_direction_mₑ": {"in the ab plane": 0.25, "along c": 0.56}, "hole_density_of_states_mass_mₑ": 0.59, "effective_density_of_valence_states_at_300_K_per_cm3": 1.1e+19, "valence_top_at": "Γ", "distance_to_the_next_valence_band_eV": 0.0}, "ground_state": {"method": "r²SCAN", "program": "dft", "energy_above_hull_meV_per_atom": 0, "magnetic_order": "none"}, "notes_on_the_results": {"notes": ["Two bands meet at the valence top.", "The interpolation failed our checks on a uniform k-mesh of 648 points, so these masses are from one of 1,944, with any finer points near the band edges.", "The remaining notes are on the crystal's structure and ground state.", "At its size, the gap in r²SCAN is typically 20 to 40% too narrow, by our tests, and can be under half the real one."]}, "run_times": {"this_property": ["r²SCAN single point with band energies, 10 runs (5 atoms, 288 k-points): from 7 s (bands at 320 k-points) to 16 s (bands at 512 k-points) on 4 vCPUs (AMD EPYC), summing to 1.8 min.", "r²SCAN single point with band energies (5 atoms, 288 k-points, bands at 732 k-points): 7 s on 16 vCPUs (AMD EPYC).", "BoltzTraP2, band interpolation and Boltzmann transport (5 atoms, 4 bands, 494 irreducible k-points): 10 s on 4 vCPUs (Intel Xeon).", "BoltzTraP2, band interpolation and Boltzmann transport (5 atoms, 4 bands, 1,553 irreducible k-points): 5.5 min on 32 vCPUs (AMD EPYC).", "Together these used 3.1 vCPU-hours."]}}